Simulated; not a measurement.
{"material": "A free film of antipolar orthorhombic (Pbca) Hf0.5Zr0.5O2 with (001) faces, 6 layers of cations thick, at its crystal's own lattice, bare, doped with 1 × (1 La for Hf and 1 interstitial H) in the cell", "series": ["A free film of Hf0.5Zr0.5O2, 6 layers of cations thick, with 4 in each, at its crystal's own lattice, doped with 1 × (1 La for Hf and 1 interstitial H) in the cell. What changes is the phase and its face.", "A free film of a compound in the phase antipolar orthorhombic (Pbca) with (001) faces, 6 layers of cations thick, at its crystal's own lattice, bare, doped with 1 × (1 La for the host's cation and 1 interstitial H) in the cell. What changes is the compound.", "A free film of antipolar orthorhombic (Pbca) Hf0.5Zr0.5O2 with (001) faces, 6 layers of cations thick, at its crystal's own lattice, bare, doped with 1 × (a dopant's neutral group) in the cell. What changes is the dopant."], "method": "Plane-wave PAW DFT in VASP 6.6.1, with static nuclei and a 600 eV cutoff, on a neutral periodic film of Zr12Hf11LaO48H with 14 Å of vacuum and a dipole correction. It was cut from the crystal's r²SCAN+rVV10 structure (indexed on a cell of 10.024, 5.238 and 5.063 Å at 90.0°, 90.0° and 90.0°), with a face of 5.238 × 10.024 Å at 90.0°. Hf and Zr fill alternate planes, which cross the film. Energies are on a 2×1 k-mesh that is shifted off Γ. Levels are on a 2×2 one with Γ, which can miss a band's edge, and so are HSE06's energies, as differences from r²SCAN+rVV10's. One-shot HSE06 is HSE06's energy and levels on r²SCAN+rVV10's orbitals, without self-consistency. There is no vibrational energy, substrate or electrode. The cell has 24 cation sites, 4 in each layer, so the dopants aren't dilute. At each depth the learned potential PET-MAD, with an electrostatic term of ours, searched their sites and surroundings, from the undoped film's r²SCAN+rVV10 structure. Both faces are grooved, as each outer plane has only half of its cations, in ridges. The layers here are equal groups of cations in order of height, so the top one is the ridge and half of the plane under it, and the second has the rest of that plane and half of the next. The middle has that one's other half, so a dopant there can lie as near a face as one in the second layer. Depths count from halfway up the ridge. The dopants stay in the named layers of cations, or for an anion beside them, and anything that only balances their charge may lie about a layer further. The middle is only 2 layers under a face's, so it isn't the bulk. It is both central layers, which dopants may share, so the sign of the vacuum's step there can depend on which the search took. A dopant may also take a Zr's place, and that Zr then takes a nearby Hf's in its layer. r²SCAN+rVV10 relaxed the lowest few, with every atom free and steps from PET-MAD, and the other functionals' values are single points on the lowest that keeps the phase, or failing that the lowest. For the solution energy the undoped film takes up 1 cation of hexagonal La2O3 and 0.5 H2O and gives off 1 cation of monoclinic HfO2, with molecules as free ones at 0 K. By our own mark, a doped film keeps its phase if the bonds of the half of its cations that lie furthest from the dopants are, as vectors, within 0.16 Å of the undoped film's on average.", "known_errors": ["r²SCAN+rVV10's segregation energies, against 4 estimated from annealed surfaces (Y in ZrO2 and Al2O3, Ca in MgO and Mg in Al2O3): 143% off on average (our mark is 50%), and 3 are too large in size; 4 of 4 have the right sign. This missed our marks. Their trends across dopants, and the solution energies, are unchecked.", "The crystals' ionisation energies in HSE06, one-shot or self-consistent, against 9 from photoemission on oxides and GaN: 7% off on average (our mark is 10%), and 3 are too large in size; the changes between them are 71% off (mark 50%), and 24 of 27 go the right way. This missed our marks.", "A search with twice the effort, from another seed, found a lower form, by over 0.05 eV a cell, in 3 of 35 of the dopants' depths that keep their phase. The largest gain was 1.05 eV a cell, or 70% of their mean solution energy.", "In PBEsol, Quantum ESPRESSO's energies for each area differ from VASP's by 1.1% on average, in 82 of our bare films.", "On average over the 306 of our bare Hf0.5Zr0.5O2 films that had both, one-shot HSE06 differs from self-consistent HSE06 by 0.2% in the energy for each area, +0.05 eV (+0.6%) in the ionisation energy and +0.13 eV (+2.4%) in the gap.", "A dopant's own empty level may be further off. One-shot gaps are wider than self-consistent ones by 10% in TiO2, 32% in CeO2, and within 5% of them in our other compounds that had both.", "A doped film often has several nearly tied forms, and which is lowest can change the vacuum's step by 1 eV, or as much as its whole size."], "doubts": ["Some of these results are doubtful; see the notes after them."], "thickness_at_the_crystal's_density_nm": 1.52, "segregation_energy_eV_per_La": {"about": "The film's energy with the dopants there, over that with them in its middle.", "in the top layer": {"r²SCAN+rVV10": -2.544, "r²SCAN": -2.572, "PBEsol": -2.225, "LDA": -2.079, "one-shot HSE06": -2.475, "methods_agree_on_the_sign": "yes"}, "in the second layer": {"r²SCAN+rVV10": -0.926, "r²SCAN": -0.936, "PBEsol": -0.657, "LDA": -0.498, "one-shot HSE06": -0.907, "methods_agree_on_the_sign": "yes"}}, "about_the_edges": "Against the vacuum beside each face. The film's own edges are its last filled and first empty levels, wherever in the film they lie.", "the_undoped_film's_own_edges_eV": {"r²SCAN+rVV10": {"top": {"ionisation_energy": 7.1, "electron_affinity": 3.23}, "bottom": {"ionisation_energy": 7.1, "electron_affinity": 3.23}, "gap": 3.87}, "one-shot HSE06": {"top": {"ionisation_energy": 7.85, "electron_affinity": 2.8}, "bottom": {"ionisation_energy": 7.85, "electron_affinity": 2.8}, "gap": 5.05}}, "about_the_sites": "Coordinations are Hoppe's effective ones, with their weighted bond lengths, and charges are Bader's.", "with_the_dopants": {"in the top layer": {"search": "PET-MAD relaxed 579 starts, of which 0 left the phase, and r²SCAN+rVV10 relaxed 3. Of PET-MAD's starts, 1 came from the forms that like dopants or hosts take. The others ended +0.11 and +0.21 eV from this one.", "r²SCAN+rVV10_change_in_the_bonds_far_from_them_A": 0.0, "that_change_in_each_layer_from_the_top_A": [0.22, 0.06, 0.02, 0.01, 0.0, 0.0], "solution_energy_eV_per_La": {"r²SCAN+rVV10": -2.286, "r²SCAN": -2.187, "PBEsol": -2.014, "LDA": -2.266, "one-shot HSE06": -2.074, "methods_agree_on_the_sign": "yes"}, "change_from_the_undoped_film_in_the_top's_vacuum_over_the_bottom's_eV": {"r²SCAN+rVV10": -1.35, "r²SCAN": -1.35, "PBEsol": -1.27, "LDA": -1.28}, "the_film's_own_edges_eV": {"r²SCAN+rVV10": {"top": {"ionisation_energy": 5.74, "electron_affinity": 1.88}, "bottom": {"ionisation_energy": 7.09, "electron_affinity": 3.23}, "gap": 3.87}, "one-shot HSE06": {"top": {"ionisation_energy": 6.49, "electron_affinity": 1.44}, "bottom": {"ionisation_energy": 7.85, "electron_affinity": 2.79}, "gap": 5.05}}, "r²SCAN+rVV10_sites": [{"what": "La", "depth_under_the_top_layer_A": -1.46, "coordination": 5.6, "bond_A": 2.422, "bader_charge_e": 2.17}, {"what": "H", "depth_under_the_top_layer_A": -1.98, "distances_to_those_before_A": [3.11]}]}, "in the second layer": {"search": "PET-MAD relaxed 651 starts, of which 0 left the phase, and r²SCAN+rVV10 relaxed 5. Of PET-MAD's starts, 4 came from the forms that like dopants or hosts take. The others ended +0.11, +0.11, +0.14 and +0.27 eV from this one.", "r²SCAN+rVV10_change_in_the_bonds_far_from_them_A": 0.01, "that_change_in_each_layer_from_the_top_A": [0.53, 0.4, 0.07, 0.02, 0.01, 0.0], "solution_energy_eV_per_La": {"r²SCAN+rVV10": -0.669, "r²SCAN": -0.551, "PBEsol": -0.446, "LDA": -0.685, "one-shot HSE06": -0.506, "methods_agree_on_the_sign": "yes"}, "change_from_the_undoped_film_in_the_top's_vacuum_over_the_bottom's_eV": {"r²SCAN+rVV10": -1.76, "r²SCAN": -1.76, "PBEsol": -1.64, "LDA": -1.63}, "the_film's_own_edges_eV": {"r²SCAN+rVV10": {"top": {"ionisation_energy": 5.34, "electron_affinity": 1.64}, "bottom": {"ionisation_energy": 7.1, "electron_affinity": 3.4}, "gap": 3.7}, "one-shot HSE06": {"top": {"ionisation_energy": 6.09, "electron_affinity": 1.19}, "bottom": {"ionisation_energy": 7.85, "electron_affinity": 2.96}, "gap": 4.89}}, "r²SCAN+rVV10_sites": [{"what": "La", "depth_under_the_top_layer_A": 1.06, "coordination": 8.0, "bond_A": 2.485, "bader_charge_e": 2.15}, {"what": "H", "depth_under_the_top_layer_A": -0.6, "distances_to_those_before_A": [2.68]}]}, "in the middle": {"search": "PET-MAD relaxed 624 starts, of which 0 left the phase, and r²SCAN+rVV10 relaxed 3. Of PET-MAD's starts, 4 came from the forms that like dopants or hosts take. The others ended +0.04 and +0.12 eV from this one.", "r²SCAN+rVV10_change_in_the_bonds_far_from_them_A": 0.05, "that_change_in_each_layer_from_the_top_A": [0.01, 0.02, 0.06, 0.18, 0.21, 0.29], "solution_energy_eV_per_La": {"r²SCAN+rVV10": 0.258, "r²SCAN": 0.386, "PBEsol": 0.211, "LDA": -0.187, "one-shot HSE06": 0.401, "methods_agree_on_the_sign": "no"}, "change_from_the_undoped_film_in_the_top's_vacuum_over_the_bottom's_eV": {"r²SCAN+rVV10": 0.96, "r²SCAN": 0.96, "PBEsol": 0.88, "LDA": 0.89}, "the_film's_own_edges_eV": {"r²SCAN+rVV10": {"top": {"ionisation_energy": 7.1, "electron_affinity": 3.3}, "bottom": {"ionisation_energy": 6.14, "electron_affinity": 2.33}, "gap": 3.81}, "one-shot HSE06": {"top": {"ionisation_energy": 7.86, "electron_affinity": 2.89}, "bottom": {"ionisation_energy": 6.89, "electron_affinity": 1.92}, "gap": 4.97}}, "r²SCAN+rVV10_sites": [{"what": "La", "depth_under_the_top_layer_A": 8.74, "coordination": 7.0, "bond_A": 2.401, "bader_charge_e": 2.17}, {"what": "H", "depth_under_the_top_layer_A": 10.14, "distances_to_those_before_A": [2.58]}]}}, "r²SCAN+rVV10_structure_with_the_dopants_in_the_top_layer": {"cell_A": [[5.238, 0.0, 0.0], [0.0, 10.024, 0.0], [0.0, 0.0, 30.6]], "fractional_positions": {"O": "0.3212 0.6453 0.7706; 0.8734 0.7900 0.7689; 0.7286 0.5007 0.7074; 0.2252 0.0150 0.7042; 0.7177 0.0228 0.7031; 0.2184 0.4861 0.7019; 0.2112 0.7470 0.6878; 0.7139 0.7540 0.6870; 0.6204 0.2921 0.6447; 0.1254 0.2128 0.6417; 0.7715 0.5271 0.6220; 0.2696 0.9781 0.6206; 0.2461 0.4800 0.6200; 0.7468 0.0255 0.6198; 0.3866 0.7089 0.6019; 0.8877 0.7933 0.5994; 0.8859 0.2919 0.5607; 0.3837 0.2101 0.5593; 0.7495 0.5256 0.5393; 0.2503 0.9796 0.5381; 0.2729 0.4796 0.5380; 0.7729 0.0257 0.5373; 0.1398 0.7116 0.5174; 0.6357 0.7905 0.5159; 0.6340 0.2912 0.4781; 0.1373 0.2107 0.4766; 0.7739 0.5259 0.4565; 0.2730 0.9791 0.4555; 0.2502 0.4798 0.4555; 0.7500 0.0252 0.4546; 0.3838 0.7102 0.4340; 0.8864 0.7914 0.4329; 0.8897 0.2947 0.3952; 0.3889 0.2061 0.3936; 0.7450 0.5277 0.3743; 0.2454 0.9768 0.3733; 0.2713 0.4793 0.3730; 0.7723 0.0250 0.3720; 0.1217 0.7090 0.3495; 0.6191 0.7924 0.3481; 0.2020 0.2464 0.3103; 0.7023 0.2556 0.3100; 0.7164 0.5167 0.2911; 0.2149 0.9908 0.2904; 0.2378 0.5011 0.2879; 0.7340 0.0047 0.2872; 0.7977 0.2944 0.2297; 0.2932 0.2078 0.2294", "H": "0.4198 0.5660 0.7647", "La": "0.4829 0.8700 0.7476", "Zr": "0.9810 0.6432 0.7310; 0.9713 0.9107 0.6665; 0.9705 0.3895 0.6609; 0.5420 0.3838 0.5803; 0.5467 0.8783 0.5787; 0.9780 0.3864 0.4979; 0.9781 0.8866 0.4959; 0.5461 0.3773 0.4153; 0.5439 0.8839 0.4134; 0.9702 0.8907 0.3311; 0.9719 0.4137 0.3285; 0.4816 0.3479 0.2599", "Hf": "0.4740 0.5998 0.6648; 0.4681 0.1099 0.6608; 0.0443 0.1158 0.5799; 0.0463 0.6217 0.5788; 0.4768 0.1137 0.4976; 0.4776 0.6136 0.4960; 0.0466 0.1213 0.4149; 0.0447 0.6162 0.4137; 0.4700 0.6101 0.3323; 0.4724 0.0923 0.3290; 0.9818 0.1543 0.2626"}}, "notes_on_the_results": {"doubts": ["With the dopants in the second layer, the H has ended at the top face, so the values there include its own segregation."]}, "run_times": ["a crystal's r²SCAN+rVV10 relaxation in VASP, with steps from PET-MAD, 2 runs (12 to 24 atoms): 473 to 538 s each on 16 vCPUs (AMD EPYC).", "a search of the faces with the learned potential PET-MAD, 6 runs (72 atoms): 213 to 472 s each on 16 vCPUs (AMD EPYC, Intel Xeon).", "a film's r²SCAN+rVV10 relaxation in VASP, with steps from PET-MAD, 20 runs (72 to 73 atoms): 531 to 2,684 s each on 16 vCPUs (AMD EPYC, Intel Xeon).", "relaxations with the learned potential PET-MAD, 4 runs (72 atoms): 51 to 101 s each on 8 vCPUs (AMD EPYC, Intel Xeon).", "a search of the dopants' sites with the learned potential PET-MAD, 12 runs (73 atoms): 158 to 1,363 s each on 32 vCPUs (AMD EPYC, Intel Xeon).", "a search of the dopants' sites with the learned potential PET-MAD, 3 runs (73 atoms): 26 to 67 s each on 8 vCPUs (Intel Xeon).", "a film's single points in VASP, in r²SCAN+rVV10, r²SCAN, PBEsol and the LDA, with Bader's charges by critic2, 4 runs (72 to 73 atoms): 1,581 to 3,156 s each on 16 vCPUs (AMD EPYC).", "a film's one-shot HSE06 single point in VASP, after one in r²SCAN+rVV10, 4 runs (72 to 73 atoms): 1,462 to 3,175 s each on 32 vCPUs (AMD EPYC).", "a crystal's single points in VASP, in r²SCAN+rVV10, r²SCAN, PBEsol and the LDA, with Bader's charges by critic2, 2 runs (5 to 24 atoms): 186 to 455 s each on 8 vCPUs (AMD EPYC).", "a crystal's one-shot HSE06 single point in VASP, after one in r²SCAN+rVV10 (24 atoms): 337 s on 16 vCPUs (AMD EPYC).", "a crystal's r²SCAN+rVV10 relaxation in VASP, with steps from PET-MAD (5 atoms): 461 s on 8 vCPUs (AMD EPYC).", "a crystal's one-shot HSE06 single point in VASP, after one in r²SCAN+rVV10, 2 runs (5 to 12 atoms): 135 to 155 s each on 8 vCPUs (AMD EPYC).", "a crystal's single points in VASP, in r²SCAN+rVV10, r²SCAN, PBEsol and the LDA, with Bader's charges by critic2 (12 atoms): 176 s on 16 vCPUs (AMD EPYC).", "a molecule's r²SCAN+rVV10 relaxation in VASP, and its single points in the other functionals (3 atoms): 457 s on 16 vCPUs (AMD EPYC)."]}